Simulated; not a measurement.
{"formula": "Sr4OI6", "space_group": "P6_3mc", "property": "refractive index and optical absorption", "method": {"name": "r²SCAN+rVV10 by independent particles, moved to HSE06's gap, without excitons, local fields, phonons or spin–orbit coupling", "program": "dft", "known_error": "In our tests on 54 crystals with direct gaps over 1.2 eV, it missed the refractive index measured below the gap by 3% on average, while Abbe numbers were about a quarter too high, and absorption near the edge was often only half the measured."}, "notes": ["If p, d or f levels of I form a band edge, spin–orbit coupling mixes them, which can brighten a weak or forbidden transition, though not one that parity forbids, and can shrink the spread between polarisations.", "The remaining notes are on the crystal's structure and ground state.", "The gap of a halide in r²SCAN+rVV10 is typically 25 to 35% too narrow, by our tests.", "With spin–orbit coupling a gap in r²SCAN+rVV10 is usually too narrow, so it needn't be nearer the real one than the gap without."], "caution": "Some of these results are doubtful; see the notes after them.", "values": {"refractive_index_at_long_wavelengths": 2.03, "electronic_permittivity": 4.12, "refractive_index_at_589_nm": 2.09, "birefringence_at_long_wavelengths": 0.004, "birefringence_at_589_nm": 0.004, "abbe_number": 23, "onset_of_direct_absorption_at_1_per_μm_eV": 4.91, "onset_above_band_gap_eV": 0.12, "onset_of_direct_absorption_at_10_per_μm_eV": 5.3, "direct_absorption_at_589_nm_per_μm": 0, "efficiency_of_an_ideal_solar_cell_0.5_μm_thick_by_direct_absorption_percent": 0.0}, "structure": {"cell": {"a": 10.465, "c": 8.068}, "sites": [["Sr", "2b", "1/3", "2/3", 0], ["Sr", "6c", 0.2061, 0.7939, 0.3881], ["O", "2b", "1/3", "2/3", 0.2952], ["I", "6c", 0.1342, 0.8658, 0.01], ["I", "6c", 0.4649, 0.5351, 0.6948]], "relaxed_in": "r²SCAN+rVV10", "starting_structure": "a measured one from the Crystallography Open Database"}, "ground_state": {"method": "r²SCAN+rVV10", "program": "dft", "energy_above_hull_meV_per_atom": 0, "magnetic_order": "none"}, "notes_on_the_results": {"notes": ["Every transition is moved up by 0.31 eV, which makes the least direct gap 4.78 eV, as in HSE06. That is also its band gap.", "The transition across r²SCAN+rVV10's least direct gap, at Γ, is forbidden or nearly so: its Kane energy 2|p|²/m is under 0.01 eV. The first transition at that point whose mean Kane energy is 1 eV or more lies 0.10 eV higher.", "Some polarisation reaches 1 per μm at 4.90 eV, and at 5.04 eV all of them do, a spread of 0.15 eV. By axis, it is first reached at 4.90 eV across c and 5.04 eV along c.", "Up to 12 eV, the mean ε₂, smoothed by 0.1 eV, has a peak of 10 at 6.5 eV.", "Spin–orbit coupling, which is left out, narrows the least direct gap by 0.21 eV, and may move the onsets by as much.", "The onsets share the error of HSE06's gap. In our tests on crystals other than halides to which it gave 4 to 6 eV, HSE06 missed 14 measured band gaps by 0.4 eV on average, nearly always too narrow, and 28 edges of absorption by as much, either way.", "The remaining notes are on the crystal's structure and ground state.", "The ground state's band edges weren't searched for again with spin–orbit coupling, so its gap with that may be too wide."]}, "run_times": {"this_property": ["HSE06 single point with band energies (22 atoms, 12 k-points, bands at 7 k-points): 1.7 min on 16 vCPUs (AMD EPYC).", "r²SCAN+rVV10 single point with independent-particle optics (22 atoms, 36 k-points, 318 bands, k·p interpolation between the k-points): 4.8 min on 4 vCPUs (AMD EPYC).", "r²SCAN+rVV10 single point with independent-particle optics (22 atoms, 36 k-points, 1 k-point for the optics, 101 empty bands): 2.6 min on 4 vCPUs (AMD EPYC).", "Together these used 57 vCPU-minutes."]}}